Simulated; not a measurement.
{"formula": "MgSe2O5", "space_group": "Pbcn", "property": "point defect", "of": {"defect": "Zn on Mg's site"}, "method": {"name": "r²SCAN supercell at one k-point, searched from several starting structures in PBEsol, corrected for its size, and set against HSE06's band edges", "program": "VASP 6.6.1, with our DFT code for the band edges and the permittivity, and pydefect 0.10.1 for the correction", "known_error": "This sort of defect wasn't checked systematically, but donors' levels deeper than 0.1 eV were 0.4 eV from measured ones on average, and anion vacancies' 0.6 eV; formation energies were 0.5 eV off for Schottky and Frenkel pairs, nearly all in halides, and a like calculation of neutral oxygen vacancies was 0.8 eV off."}, "notes": ["Charges from +2 to −2 were calculated, in a supercell of 128 atoms whose images lie 12.4 Å apart. There, at one mean-value k-point, away from Γ, VASP relaxed 17 defect structures with PBEsol, and then, with r²SCAN, the best at each charge that the defect held. A relaxation stops, often at its first step in the second functional, once it is predicted to gain under 4 meV more in the first or 8 meV in the second, and that gain is counted. One that runs out of steps may have up to 50 meV left. The size correction (after Kumagai and Oba) uses a static permittivity of 6.8 to 11.4 by axis.", "An electron that might trap itself beside it wasn't sought. Only the nearest neighbours are listed, so longer bonds may be left out.", "The remaining notes are on the crystal's structure and ground state.", "The gap in r²SCAN is typically 20 to 30% too narrow, by our tests."], "caution": "Some of these results are doubtful; see the notes after them.", "structure": {"cell": {"a": 6.825, "b": 10.39, "c": 6.044}, "sites": [["Mg", "4c", 0, 0.0601, 0.25], ["Se", "8d", 0.1329, 0.3456, 0.0304], ["O", "4c", 0, 0.4315, 0.25], ["O", "8d", 0.1576, 0.0679, 0.5477], ["O", "8d", 0.1912, 0.2086, 0.1572]], "relaxed_in": "r²SCAN", "starting_structure": "a calculated one from the Materials Project"}, "values": {"stable_charges": null, "transition_levels": null, "formation_energy_with_fermi_level_at_valence_band_top_eV": null, "formation_energy_with_fermi_level_in_mid_gap_eV": null}, "ground_state": {"method": "r²SCAN", "program": "our DFT code", "energy_above_hull_meV_per_atom": 0, "magnetic_order": "none"}, "notes_on_the_results": {"notes": ["The band edges are HSE06's, by our DFT code, 4.4 eV apart. Aligned by the mean electrostatic potential, HSE06's valence-band top lies 0.53 eV below r²SCAN's, and its conduction-band bottom 0.37 eV above r²SCAN's, whose gap is 3.50 eV with the supercell's settings. Unless it is said below, a deep level stays put while those edges move, so its depth changes by that edge's shift.", "The defect's levels aren't settled, since the search for a trapped hole found only one that has at most a quarter of its orbital on any one atom, and whose depth this method can't give.", "What follows is what came out all the same, and none of it is settled. The states that are counted give no level in the gap.", "At a charge of 0, it has 6 O at 2.11 Å, where Mg had 6 O at 2.10 Å.", "Formation energy, not settled: 0.12 eV with the Fermi level in mid-gap (0.12 eV at the valence-band top and 0.12 eV at the conduction-band bottom), under the conditions of growth that favour the defect most, with chemical potentials, counted from the elements at 0 K, of −2.66 eV for Zn and −5.82 eV for Mg, in equilibrium with O₂ gas at 1000 K and 1 bar, elemental Se and solid ZnSeO₃ from the Materials Project.", "These further numbers aren't settled. At a charge of +1 the search for a trapped hole found one that is bound by 0.21 eV, but only 22% of it lies on its leading atom. The distortion that traps the hole costs 0.74 eV, so that its light would peak at 3.45 eV."]}, "run_times": {"this_property": ["Our DFT code, r²SCAN single point (32 atoms, 24 k-points): 16 s on 4 vCPUs (AMD EPYC).", "Our DFT code, HSE06 single point with band energies (32 atoms, 18 k-points, bands at 1 k-point): 92 s on 16 vCPUs (AMD EPYC).", "Our DFT code, r²SCAN single point with band energies (32 atoms, 75 k-points, bands at 4 k-points): 11 s on 16 vCPUs (AMD EPYC).", "Our DFT code, r²SCAN DFPT Γ-point phonons, permittivity and Born charges with their ground state (32 atoms, 24 k-points, further k-points of its own for the field's response): 2.1 min on 16 vCPUs (AMD EPYC).", "pydefect, finite-size charge corrections, 20 runs: 2 to 6 s each on 4 vCPUs (AMD EPYC), summing to 57 s.", "Its runs, timed or not, include those on the perfect crystal, and any on an element, but not those behind its hull of competing phases."]}}